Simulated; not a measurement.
{"formula": "CeCuOS", "space_group": "P4/nmm", "property": "relaxed structure and formation energy", "method": {"name": "r²SCAN", "program": "dft", "known_error": "On compounds other than oxides and halides in our tests, it missed measured formation enthalpies by 0.06 eV per atom and volumes by 1.6% on average."}, "notes": ["A learned potential took the relaxation's first steps, and DFT finished it. No distortion of lower symmetry was looked for, except any that an order of spins or orbitals brings, so the crystal may be unstable against one.", "The hull is built from a list of measured and predicted phases of these elements, in the same method. Most of those were relaxed by a learned potential and then loosely by DFT, which in a few left the potential's cell as it was.", "In our tests the cohesive energies of 22 transition metals missed by 0.4 eV per atom on average, and a compound carries its elements' errors in proportion.", "Our list of phases has no other structure of this formula, so none was compared.", "r²SCAN leaves the 4f electron of trivalent Ce at the Fermi level, which can make an insulator a metal. A partly filled 4f shell has several states in r²SCAN, and a calculation can end in one that is up to 0.1 eV per atom above the lowest. r²SCAN binds monovalent Cu in oxides too weakly against divalent Cu and the metal, by about 0.1 eV for each Cu atom in our test against measurement. So it makes Cu₂O unstable against CuO and Cu, though the real one is stable.", "Beside the open 4f shell of trivalent Ce, Eu or Yb, the gap in r²SCAN usually opens at the 4f levels, and was 4 to 8 times too narrow in our tests on five oxides.", "r²SCAN can choose the wrong magnetic order, or give one to a crystal that really has none.", "The moment on Ce is the spin alone, without the orbital moment, which opposes the spin and is usually larger."], "caution": "Some of these results are doubtful; see the notes after them.", "structure": {"origin_choice": 2, "cell": {"a": 3.939, "c": 8.476}, "sites": [["Ce", "2c", 0.25, 0.25, 0.3522], ["Cu", "2a", 0.75, 0.25, 0], ["O", "2b", 0.75, 0.25, 0.5], ["S", "2c", 0.25, 0.25, 0.8381]], "relaxed_in": "r²SCAN", "before_relaxation": {"source": "a calculated one from the Materials Project", "space_group": "P4/nmm", "origin_choice": 2, "cell": {"a": 3.91, "c": 8.522}, "sites": [["Ce", "2c", 0.25, 0.25, 0.3506], ["Cu", "2a", 0.75, 0.25, 0], ["O", "2b", 0.75, 0.25, 0.5], ["S", "2c", 0.25, 0.25, 0.8343]]}}, "values": {"formation_energy_eV_per_atom": -2.216, "energy_above_hull_meV_per_atom": 47, "cohesive_energy_eV_per_atom": 5.63, "band_gap_eV": 0.18, "gap_is_direct": false, "least_direct_gap_eV": 0.22, "density_g_per_cm3": 6.36, "volume_Å3_per_atom": 16.44, "magnetic_order": "ferromagnetic", "kind_of_order_is_decided_in_this_method": false, "net_moment_μB_per_formula_unit": 1.0, "dimensions_of_bonding": 3, "is_polar": false, "nearest_neighbours_Å": {"Ce–O": 2.33, "Cu–S": 2.4}, "neighbours": {"Ce": "4 O at 2.33 Å and 4 S at 3.22 Å", "Cu": "4 S at 2.40 Å and 4 Cu at 2.79 Å [CuS₄ tetrahedron]", "O": "4 Ce at 2.33 Å", "S": "4 Cu at 2.40 Å and 4 Ce at 3.22 Å"}, "shortest_distances_of_other_pairs_Å": {"Ce–Cu": 3.58, "Ce–Ce": 3.75}, "lowest_mixture_of_other_formulas": [{"formula": "Ce4Cu3O4S4", "space_group": "I-42m", "share_of_atoms": 0.938, "formation_energy_eV_per_atom": -2.413, "structure_is_from": "the Materials Project"}, {"formula": "Cu", "share_of_atoms": 0.062}], "energy_above_that_mixture_meV_per_atom": 47}, "measured": ["Measured: volume 16.06 Å³/atom (diffraction)."], "notes_on_the_results": {"notes": ["Through its 4 O and 4 S, Ce shares faces with 4 Ce, edges with 4 Ce and 4 Cu, and corners with 4 Ce and 8 Cu. Through its 4 S, Cu shares edges with 4 Ce and 4 Cu, and corners with 8 Ce and 4 Cu (Cu–S–Cu 110°).", "The formation energy is relative to fcc Ce, fcc Cu, O₂ molecules and orthorhombic S₈.", "The relaxed crystal is itself among the listed phases, one from the Materials Project, and the Materials Project or the COD lists a sample in its space group.", "The magnetic order is undecided, since an order that lay near or below parallel spins in rougher runs has no final run on this structure.", "A distortion to a lower symmetry shifts atoms by up to 0.02 Å, which is averaged out in the structure that is given. Before that averaging, Ce has 4 O (1 at 2.31 and 3 at 2.34 Å).", "The band gap is indirect, from a point near k = (0.13, 0, 0.5) to Z. At their nearest, the two edges' k-points lie 0.21 Å⁻¹ apart. Both edges of the gap belong to the majority spin. The least direct gap within one spin lies at a point near k = (0.02, 0.02, 0.23). Here k is in the reciprocal axes of the conventional cell."]}, "run_times": {"relaxation_and_ground_state": ["r²SCAN single point, 6 runs (8 atoms): from 16 s (384 k-points, light settings) to 2.3 min (384 k-points, spin-polarised, light settings) on 4 vCPUs (AMD EPYC), summing to 6.9 min.", "r²SCAN single point, 9 runs (spin-polarised): from 19 s (16 atoms, 196 k-points, light settings) to 8.9 min (16 atoms, 168 k-points) on 16 vCPUs (AMD EPYC), summing to 28 min.", "r²SCAN relaxation, 4 runs (spin-polarised): from 54 s (8 atoms, 294 k-points, 8 steps) to 16 min (16 atoms, 168 k-points, 6 steps) on 16 vCPUs (AMD EPYC), summing to 32 min.", "r²SCAN relaxation, with its SCF unconverged, 2 runs (16 atoms, 168 k-points, spin-polarised): 2.8 to 5.0 min each on 16 vCPUs (AMD EPYC).", "r²SCAN single point with band energies, 2 runs (8 atoms, 294 k-points, spin-polarised): 2.4 min (bands at 283 k-points) and 2.6 min (bands at 55 k-points) on 16 vCPUs (AMD EPYC).", "Together these used 20 vCPU-hours."]}}